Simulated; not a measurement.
{"series": "Crystals of M(C6H11)3Cl (C6H11 is [CH-]1CCCCC1)", "what_changes": "the metal M, or the crystal's form", "about": "These values are gathered from the members' own records, and the series may have further members that aren't given here. A pair of members is compared in the methods that have both. The methods disagree on it if two put it in opposite orders, each by more than any stated margin, and it's otherwise too close to tell if one is within that margin. Signs are counted likewise. A percentage is null where the mean size is within the margin. Agreement between methods doesn't show that they're right.", "quantities": [{"quantity": "the static energy of sublimation, in kJ/mol", "methods_and_checks": ["Plane-wave PAW DFT in VASP 6.6.1, at 520 eV, without spin–orbit coupling. rev-vdW-DF2 relaxed the crystal, with its cell and in its starting symmetry unless a mode at Γ proved clearly unstable, and the free molecule. r²SCAN-D4, r²SCAN+rVV10 and, in all but the dearest crystals, PBE0-D4 are single points on those structures. The compound is taken to stay this crystal and to evaporate whole: melting, other crystal forms, the loss of a ligand and decomposition weren't calculated, so a value doesn't show that it can be sublimed. In a check against measurements, rev-vdW-DF2 met our marks for enthalpies and temperatures, but missed our mark for changes between like compounds. They're mostly halides, carbonyls, cyclopentadienyls and β-diketonates, with no amide or alkoxide. Some vibrations, single points and gases' shapes were redone after its first scores. On 69 measured crystals the enthalpy's mean error was 13% in rev-vdW-DF2, 13% in r²SCAN-D4, 19% in r²SCAN+rVV10 and 11% in PBE0-D4, with biases of +8%, +3%, +17% and +3%. Part of that is the measurements', as two of one compound differ by 13% on average, in the 39 that have several. In rev-vdW-DF2 the change between 92 like pairs was off by 14 kJ/mol (81% of its mean size), with the right sign in 40 of the 53 changes of 10 kJ/mol or more. On 29, the kelvins at which a measured pressure is reached were off by 8%, 12%, 8% and 12%, in that order of methods, and the pressures by a mean 1.0, 1.6, 1.0 and 1.7 powers of ten. For the 16 metal-organics, hypothetical packings included, log10 of the calculated pressure over the measured one averaged +1.2, +1.9, +0.1 and +2.4, and 9 M(acac)3's entropies of sublimation were 12 to 20% too high, which r²SCAN+rVV10's high enthalpies offset. Hypothetical packings were off by 24% in 25 enthalpies and 15% in 6 temperatures, in rev-vdW-DF2. The worst temperature, ZrBr4's, was off by -44%."], "members": [{"member": "Sn(C6H11)3Cl in P2_1/c, COD 4313810", "note": "The crystal's energy on its relaxation's coarser mesh and grids differs by 4% of the static energy, so the crystal's structure and any entropy are less sure.", "rev-vdW-DF2": 144.6, "r²SCAN-D4": 125.0, "r²SCAN+rVV10": 144.6, "PBE0-D4": 121.3}, {"member": "Sn(C6H11)3Cl in P2_1/m, COD 4313815", "note": "In the relaxed crystal Sn–Cl is over 4% from the measured length, so the spin, the functional or the measured structure may be wrong. One k-point may be too few for the crystal's vibrations (its gap is 4.1 eV, and their cell has forces of up to 0.13 eV/Å), so the entropy and its lowest modes are less sure.", "rev-vdW-DF2": 146.7, "r²SCAN-D4": 125.9, "r²SCAN+rVV10": 146.3, "PBE0-D4": 121.3}], "agreement": {"margin": 2.0, "all methods": {"on_each_member's_sign": {"agree": 2, "disagree": 0}, "on_each_pair's_order": {"agree": 0, "disagree": 0, "too_close_to_tell": 1}}, "r²SCAN-D4 against rev-vdW-DF2": {"on_each_member's_sign": {"agree": 2, "disagree": 0}, "on_each_pair's_order": {"agree": 0, "disagree": 0, "too_close_to_tell": 1}, "mean_difference": -20.2, "mean_absolute_difference_as_percent_of_the_mean_size": 13.9, "mean_absolute_difference_in_changes_between_members_as_percent_of_their_mean_size": 57.1}, "r²SCAN+rVV10 against rev-vdW-DF2": {"on_each_member's_sign": {"agree": 2, "disagree": 0}, "on_each_pair's_order": {"agree": 0, "disagree": 0, "too_close_to_tell": 1}, "mean_difference": -0.2, "mean_absolute_difference_as_percent_of_the_mean_size": 0.1, "mean_absolute_difference_in_changes_between_members_as_percent_of_their_mean_size": 19.0}, "PBE0-D4 against rev-vdW-DF2": {"on_each_member's_sign": {"agree": 2, "disagree": 0}, "on_each_pair's_order": {"agree": 0, "disagree": 0, "too_close_to_tell": 1}, "mean_difference": -24.3, "mean_absolute_difference_as_percent_of_the_mean_size": 16.7, "mean_absolute_difference_in_changes_between_members_as_percent_of_their_mean_size": 100.0}}}]}